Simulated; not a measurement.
{"title": "The resistivity that dilute Bi adds to Rh", "method": "Plane-wave PAW DFT in our DFT code, at 570 eV with a Fermi–Dirac smearing of 0.1 eV. In a small cell of 64 sites, r²SCAN relaxed each defect from one or more shaken starts with no symmetry, and the lowest end was searched for lower electronic and magnetic states in each functional but LAK, which is run without spin, and only where r²SCAN finds no moment. A moment that gains under 0.01 eV is dropped. That form, and up to two within 0.2 eV of it, were then relaxed with their symmetry held in a large cell of 216 sites at the crystal's own lattice, which chose between them. The resistivity is that of a lone defect in the infinite metal, to all orders in the large cell's self-consistent potential (on 4×4×4 k-points), and is averaged over its equivalent sites and orientations. One at.% is one defect for each 100 of the crystal's atoms. PBEsol, RPBE and LAK take the same structure, scaled to their own volume of the crystal. It's the cold, dilute limit, with no phonons, clusters or Kondo effect, and with no spin–orbit coupling unless that is named.", "our tests": "In our r²SCAN tests on about ten symmetric defects in six good metals, a denser mesh or a smearing of 0.04 eV changed the resistivity by at most 2%, and a cell of half the size by at most 4% (or 5% for one very weak scatterer). On 28 impurities' places, about twice as many fresh starts of the same kinds found nothing lower by more than about 0.01 eV, but other kinds of start often did. The functionals' spread is no bound on the error. Where H, B, C, N, O, F, P, S, Cl or Ar stands for a host atom, it was also searched from farther off that site. That found a lower form or pair at about one site in five, as their records say. Other guests had that search only in a few roomy hosts. About 600 of the searched sites also had a wider search in VASP, which led to a still lower form or pair at about 4% of them, so some of the rest probably have one too.", "lab check": "This method passed its lab check on elemental metals. The main method differed from the measured residual resistivities of 67 solutes and vacancies, in 12 elemental metals, by 30% on average, where our limit for passing is 35%. The 6 vacancies were off by a factor of 1.6 on average (5 too high), and the 12 solutes in cobalt by a factor of 1.6 on average (11 too low). The worst was a magnetic solute, too low by a factor of 4.9 in r²SCAN, but within a quarter in three other functionals. The main method differed from 6 less certain values, among them Ru's only two, by a factor of 2.3 on average. We found no measurement for Rh, Ir or a compound.", "host": {"formula": "Rh", "structure": "fcc", "space group": "Fm-3m (225)", "a, b and c in r²SCAN, Å": [3.802, 3.802, 3.802]}, "defects": [{"defect": "Bi on the Rh site", "the added resistivity in the dilute limit, in µΩ·cm per at.%, as a mean over directions": {"r²SCAN": 3.69, "PBEsol": 3.75, "RPBE": 3.8, "LAK": 3.71}, "the methods' range, as % of their mean": 3, "that resistivity from the small cell, in r²SCAN": {"relaxed": 3.65, "with the host's atoms left on their sites": 3.42, "relaxed, with spin–orbit coupling": 3.88}, "the relaxed defect, in r²SCAN": {"nearest atoms' distances from it, Å (and those of their sites in the perfect crystal)": ["12 Rh at 2.76 (2.69)"], "largest move of a host atom, Å": 0.07, "swelling of the crystal at a fixed number of sites, Å³, from the stress": 9.3, "Bader charge, e": 0.68}, "search": {"starts": 1}}], "series": ["The resistivity of Bi in place of an atom in conductors for wiring", "The resistivity of foreign atoms on the Rh site of Rh"], "structures, in r²SCAN": {"crystal": {"primitive vectors, Å": [[0.0, 1.9011, 1.9011], [1.9011, 0.0, 1.9011], [1.9011, 1.9011, 0.0]], "atoms, Å": ["Rh 0 0 0"], "supercell, in primitive vectors": [[6, 0, 0], [0, 6, 0], [0, 0, 6]]}, "Bi on the Rh site": {"place in the crystal, Å": [0.0, 0.0, 0.0], "nearest atoms, from there": ["Bi 0 0 0", "Rh 1.952 1.952 0", "Rh -1.952 -1.952 0", "Rh 1.952 0 1.952", "Rh 0 -1.952 1.952", "Rh -1.952 0 -1.952", "Rh 0 1.952 -1.952", "Rh 0 1.952 1.952", "Rh -1.952 0 1.952", "Rh -1.952 1.952 0", "Rh 0 -1.952 -1.952", "Rh 1.952 0 -1.952", "Rh 1.952 -1.952 0", "Rh 0 0 3.804", "Rh 0 3.804 0", "Rh -3.804 0 0", "Rh 3.804 0 0", "Rh 0 -3.804 0", "Rh 0 0 -3.804"]}}, "run_times": ["r²SCAN relaxation of the perfect crystal in our DFT code (1 atoms): 4 s on 8 vCPUs (AMD EPYC).", "r²SCAN relaxations from several starts, without symmetry, in our DFT code (64 atoms): 1,190 s on 16 vCPUs (AMD EPYC).", "r²SCAN search for lower electronic states in our DFT code (64 atoms): 1,275 s on 16 vCPUs (AMD EPYC).", "PBEsol stresses of the perfect crystal, for its volume, in our DFT code (1 atoms): 6 s on 8 vCPUs (AMD EPYC).", "PBEsol search for lower electronic states in our DFT code (64 atoms): 170 s on 16 vCPUs (Intel Xeon 6975P-C).", "RPBE stresses of the perfect crystal, for its volume, in our DFT code (1 atoms): 6 s on 8 vCPUs (AMD EPYC).", "RPBE search for lower electronic states in our DFT code (64 atoms): 186 s on 16 vCPUs (Intel Xeon 6975P-C).", "r²SCAN relaxation in our DFT code (216 atoms): 169 s on 16 vCPUs (Intel Xeon).", "r²SCAN residual resistivity in our DFT code, 3 runs (64 to 216 atoms): 59 to 349 s each on 16 vCPUs (AMD EPYC, Intel Xeon, Intel Xeon 6975P-C).", "PBEsol residual resistivity in our DFT code (216 atoms): 292 s on 16 vCPUs (AMD EPYC).", "RPBE residual resistivity in our DFT code (216 atoms): 703 s on 16 vCPUs (AMD EPYC 9755).", "LAK stresses of the perfect crystal, for its volume, in our DFT code (1 atoms): 7 s on 8 vCPUs (AMD EPYC).", "LAK residual resistivity in our DFT code (216 atoms): 953 s on 16 vCPUs (Intel Xeon).", "r²SCAN+SOC residual resistivity in our DFT code (64 atoms): 665 s on 16 vCPUs (Intel Xeon).", "r²SCAN single point on the perfect supercell in our DFT code, 2 runs (64 to 216 atoms): 8 to 53 s each on 16 vCPUs (AMD EPYC).", "PBEsol single point on the perfect supercell in our DFT code (216 atoms): 42 s on 16 vCPUs (AMD EPYC).", "RPBE single point on the perfect supercell in our DFT code (216 atoms): 40 s on 16 vCPUs (AMD EPYC).", "r²SCAN stresses of the perfect crystal, for its volume, in our DFT code (1 atoms): 9 s on 8 vCPUs (AMD EPYC)."]}